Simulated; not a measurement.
{"formula": "LaRhPdSn2", "space_group": "P2_1/m", "property": "electric field gradients and quadrupole couplings", "method": {"name": "r²SCAN", "program": "our DFT code", "known_error": "In our tests on 74 crystals, 83 quadrupole couplings of various elements lay typically 10% from the measured ones, and within 25% four times in five, though small ones can be far off."}, "notes": ["The gradients are for atoms at rest. Vzz is the tensor's principal value of largest size. A coupling is the size of eQVzz/h, for the isotope's tabulated quadrupole moment Q (Stone, IAEA, INDC(NDS)-0833, 2021). A site's number counts its element's sites in the structure's order.", "Spin–orbit coupling is left out, which can move the gradients at and beside Sn. In our tests it moved some heavy elements' by next to nothing, and Bi's in Bi₂Se₃ by over half.", "The gradient at Pd is what is left of large parts that cancel. In our repeats of gradients over 0.3 × 10²¹ V/m² that passed our other checks, our DFT code's and VASP's sizes differed by over a quarter at 3 of 36 sites of Pd and 12 of 55 of Pt."], "caution": "Some of these results are doubtful; see the notes after them.", "values": {"sites": {"La": {"Vzz_1e21_V_per_m2": 4.41, "asymmetry": 0.18, "Vzz_axis": "at 63° to its shortest bond (to Pd)", "isotope": "139La", "quadrupole_coupling_size_MHz": 22.0, "highest_NQR_line_MHz": 4.7}, "Rh": {"Vzz_1e21_V_per_m2": 0.37, "asymmetry": 0.77}, "Pd": {"Vzz_1e21_V_per_m2": 6.28, "asymmetry": 0.33, "isotope": "105Pd", "quadrupole_coupling_size_MHz": 100, "highest_NQR_line_MHz": 29.5}, "Sn1": {"Vzz_1e21_V_per_m2": -5.08, "asymmetry": 0.33}, "Sn2": {"Vzz_1e21_V_per_m2": -7.45, "asymmetry": 0.08}}}, "structure": {"cell": {"a": 4.691, "b": 4.651, "c": 10.252, "beta": 91.99}, "sites": [["La", "2e", 0.2392, 0.25, 0.2479], ["Rh", "2e", 0.2643, 0.25, 0.6244], ["Pd", "2e", 0.7971, 0.25, 0.0015], ["Sn", "2e", 0.2844, 0.25, 0.8752], ["Sn", "2e", 0.7548, 0.25, 0.5009]], "relaxed_in": "r²SCAN", "starting_structure": "a calculated one from the Open Quantum Materials Database"}, "ground_state": {"method": "r²SCAN", "program": "our DFT code", "energy_above_hull_meV_per_atom": 0, "magnetic_order": "none"}, "notes_on_the_results": {"notes": ["At Rh, Pd, Sn1 and Sn2, a coarser mesh of k-points may change the gradient by up to a quarter, or by 0.04 × 10²¹ V/m² where it is small."]}, "run_times": {"this_property": ["Our DFT code, r²SCAN single point with electric field gradients, 2 runs (10 atoms): 23 s (880 k-points) and 44 s (1,728 k-points) on 16 vCPUs (AMD EPYC)."]}}